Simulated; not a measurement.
{"molecule": "ZnMe(OPh)", "what": "The cross section and rate for the ionisation of methyl(phenoxo)zinc by electrons, with its polarisability, in the gas", "formula": "C7H8OZn", "ligands": {"Me": "methyl", "OPh": "phenoxo"}, "about": "Each species is calculated as one molecule in vacuum, in its lowest form found. Molecules are chosen to fill series, and some have never been made.", "series": ["The ions of ZnMeX, in the gas"], "method": {"structure": "The lowest form found of the neutral, a singlet, from starts that the learned potential OrbMol-v2 proposed. It was relaxed in ωB97X-D3(BJ), in PySCF.", "cross_section": "The binary-encounter-Bethe (BEB) model of Kim and Rudd (Phys. Rev. A 50, 3954), a formula with no fitted constant, on the binding and kinetic energies of Hartree–Fock orbitals from PySCF 2.15.1. Those are in def2-TZVP. The level with the largest share (97%) of the orbital that ωB97X-D3(BJ)'s ion lacks is moved to ωB97M-V's vertical ionisation energy, as is any that lies above that, and the others keep Hartree–Fock's energies, which are often too deep. The rates depend strongly on those levels, so they're rougher than the peak. It's the total over all the ions that a collision gives, but leaves out excitation followed by autoionisation. Orbitals of like energies are listed together. Atoms beyond Ne have that basis uncontracted, and SBKJC core potentials, after Huo and Kim (Chem. Phys. Lett. 319, 576). Ionisation from those cores is left out.", "on_G₀W₀'s_levels": "The same sum, on ωB97X-D3(BJ)'s orbitals in that basis, with their binding energies from PySCF's G₀W₀ (density-fitted, by analytic continuation), and with no level moved. Each estimates a band of the photoelectron spectrum, without spin–orbit coupling, though beyond about 20 eV a real band often breaks up into satellites. Levels that DFT puts deeper than 40 eV only keep DFT's energies, and are marked so. A level's make-up is Löwdin's, in the free atoms' orbitals.", "dipole_and_polarisability": "ωB97M-V without its VV10 term, in PySCF, with all electrons in x2c-TZVPPall and diffuse functions. The polarisability is the electronic part alone, from the dipole in small static fields."}, "checks_against_measurements": ["On 13 measured peak cross sections of main-group molecules (etchants, CO2 and halides of Si, Ga, Ge and Sn), BEB on Hartree–Fock's levels is off by a mean of 1.54 Å² (20.6%), and it misses the limits that were set beforehand (20% in values, 50% in their differences, and 85% of those with the right sign). Its mean signed error is -9.8%, and its largest is 3.71 Å². Its differences between related molecules are 38% off, and 10 of the 11 that are clearly not zero have the right sign. On those 13, BEB on G₀W₀'s levels is off by 22.7%, and misses the limits too. On 7 more (alcohols, oxides of nitrogen and C2H2), which are too few to judge, the two are off by 12.5% and 20.6%, or 16.1% and 19.5% with a rough value for SiMe4.", "The rates, and the cross sections away from the peak, aren't checked.", "On 240 measured photoelectron bands up to 20 eV, of 50 small closed-shell molecules with no metal (matched in order), G₀W₀ is off by a mean of 0.24 eV (1.6%) and at most 1.0 eV, which passes the limit of 3% that was set beforehand. On 58 measured first bands of closed shells, many with heavy atoms, G₀W₀ is off by a mean of 0.15 eV (1.3%) and at most 0.5 eV, which passes the limit of 3% that was set beforehand. Radicals' aren't checked.", "On 16 measured polarisabilities (of hydrides, halides, three metallocenes and OsO4), ωB97M-V is off by a mean of 0.31 Å³ (3.6%), which passes the limit of 6% that was set beforehand, as do its trends. It had no case like this one, so this counts as unchecked."], "vertical_ionisation_energy_eV": {"ωB97M-V": 7.84, "PBE0-D3(BJ)": 7.77, "r²SCAN-D4": 7.72, "B2GP-PLYP-D3(BJ)": 7.93}, "Hartree–Fock_orbitals_[binding_eV,kinetic_eV,electrons]": [[8.0, 35.5, 2, "moved to the ionisation energy"], [9.0, 27.9, 2], [11.3, 34.0, 2], [12.4, 52.6, 2], [12.5, 36.3, 2], [13.7, 43.4, 4], [14.8, 29.6, 2], [14.8, 35.3, 2], [15.1, 38.3, 2], [15.6, 32.2, 2], [16.0, 45.0, 2], [17.2, 42.5, 2], [17.4, 54.0, 2], [18.6, 42.9, 2], [21.2, 140.5, 2], [21.9, 214.1, 2], [22.1, 299.1, 6], [22.3, 192.1, 2], [22.5, 73.7, 2], [25.2, 45.9, 2], [26.7, 48.8, 2], [27.3, 42.1, 2], [30.7, 41.2, 2], [36.3, 69.7, 2], [106.6, 151.2, 6], [158.8, 79.2, 2], [305.6, 435.9, 14], [558.7, 794.4, 2]], "BEB_cross_section_Å²": {"8 eV": 0.0326, "10 eV": 0.664, "12 eV": 1.52, "15 eV": 3.26, "20 eV": 7.09, "30 eV": 12.8, "50 eV": 17.9, "70 eV": 19.2, "100 eV": 19.0, "200 eV": 15.6, "500 eV": 9.54, "1000 eV": 5.93}, "its_peak": {"eV": 78, "Å²": 19.3}, "BEB_rate_coefficient_for_Maxwellian_electrons_m³_per_s": {"kT = 2 eV": {"value": 8.3e-16, "with_the_methods'_highest_and_lowest_ionisation_energies": [8e-16, 8.7e-16]}, "kT = 3 eV": {"value": 5.1e-15, "with_the_methods'_highest_and_lowest_ionisation_energies": [5e-15, 5.3e-15]}, "kT = 5 eV": {"value": 2.8e-14, "with_the_methods'_highest_and_lowest_ionisation_energies": [2.8e-14, 2.9e-14]}, "kT = 10 eV": {"value": 1.3e-13, "with_the_methods'_highest_and_lowest_ionisation_energies": [1.3e-13, 1.4e-13]}}, "on_G₀W₀'s_levels": {"G₀W₀_levels_[binding_eV,kinetic_eV,electrons,make-up]": [[7.9, 41.8, 2, "74% C 2p, 23% O 2p"], [9.0, 29.9, 2, "98% C 2p"], [10.5, 52.8, 2, "47% O 2p, 41% C 2p"], [11.4, 44.2, 4, "57% C 2p, 24% O 2p"], [12.4, 43.8, 4, "60% C 2p, 24% H 1s"], [13.6, 46.5, 2, "62% C 2p, 21% H 1s"], [13.8, 31.5, 2, "61% C 2p, 20% O 2p"], [14.1, 43.3, 2, "55% C 2p, 36% H 1s"], [14.2, 33.1, 2, "71% C 2p, 25% H 1s"], [14.4, 55.6, 2, "52% C 2p"], [15.3, 47.7, 2, "69% C 2p"], [15.5, 93.0, 2, "35% C 2p"], [16.6, 88.4, 2, "45% C 2p, 22% H 1s"], [17.5, 286.4, 6, "94% Zn 3d"], [17.6, 304.7, 2, "100% Zn 3d"], [17.8, 140.3, 2, "41% Zn 3d, 30% C 2p"], [19.2, 58.6, 2, "41% C 2p, 25% C 2s"], [19.6, 42.0, 2, "50% C 2p, 28% C 2s"], [22.4, 38.4, 2, "53% C 2s, 39% H 1s"], [22.8, 49.0, 2, "51% C 2s, 29% C 2p"], [23.3, 42.8, 2, "59% C 2s, 27% C 2p"], [25.9, 42.0, 2, "65% C 2s, 22% C 2p"], [30.5, 69.9, 2, "62% O 2s"], [91.0, 150.5, 6, "100% Zn 3p", "DFT's"], [138.2, 78.8, 2, "99% Zn 3s", "DFT's"], [279.6, 435.4, 14, "99% C 1s", "DFT's"], [522.6, 793.8, 2, "100% O 1s", "DFT's"]], "BEB_cross_section_Å²": {"8 eV": 0.0103, "10 eV": 0.576, "12 eV": 1.53, "15 eV": 3.77, "20 eV": 8.15, "30 eV": 14.6, "50 eV": 20.2, "70 eV": 21.5, "100 eV": 21.3, "200 eV": 17.5, "500 eV": 10.7, "1000 eV": 6.69}, "its_peak": {"eV": 78, "Å²": 21.6}, "BEB_rate_coefficient_for_Maxwellian_electrons_m³_per_s": {"kT = 2 eV": 8.4e-16, "kT = 3 eV": 5.6e-15, "kT = 5 eV": 3.2e-14, "kT = 10 eV": 1.5e-13}, "agreement": "Its first level, at 7.94 eV, is 1% above ωB97M-V's vertical ionisation energy. Its peak is 12% above that on Hartree–Fock's levels, and its rate at kT = 3 eV is 8% above theirs."}, "in_ωB97M-V": {"dipole_moment_D": 2.35, "mean_polarisability_Å³": 16.7}, "atoms_in_ωB97X-D3(BJ)_Å": "Zn 0.000 0.000 0.000; C 0.237 -0.006 -1.907; H 0.443 -1.027 -2.267; H -0.668 0.360 -2.417; H 1.082 0.637 -2.201; C -0.513 -0.619 4.005; C -0.643 -1.659 4.922; C -0.606 -2.993 4.506; C -0.436 -3.274 3.150; C -0.305 -2.238 2.223; C -0.342 -0.895 2.637; O -0.219 0.136 1.776; H -0.540 0.426 4.324; H -0.776 -1.423 5.983; H -0.708 -3.805 5.231; H -0.405 -4.311 2.803; H -0.171 -2.473 1.159", "run_times": ["ωB97X-D3(BJ) relaxations of a neutral species, with its vibrations, and its single points in four functionals and with spin–orbit coupling, and its ions at that structure, its Hartree–Fock orbitals and its dipole in small fields, in PySCF (17 atoms): 956 s on 8 vCPUs (AMD EPYC).", "ωB97X-D3(BJ) single points of a neutral and its cation, with the neutral's Hartree–Fock orbitals and G0W0 levels, in PySCF (17 atoms): 195 s on 8 vCPUs (Intel Xeon)."]}